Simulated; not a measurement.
{"formula": "Bi2O3", "space_group": "P-42_1c", "property": "vacancy", "of": {"defect": "O vacancy", "site": ["O", "4d", 0, 0.5, 0.4018], "charge": 0}, "method": {"name": "r²SCAN supercell, relaxed in a fixed cell", "program": "dft", "known_error": "In 25 pure metals the vacancy's energy was 0.3 eV from the measured one on average and up to 1.1 eV off, and O's in twelve oxides 0.8 eV and up to 1.9; no alloy or metallic compound was checked, and of magnetic compounds only two oxides, whose O vacancies were 0.3 and 0.9 eV too high."}, "notes": ["It is in a supercell of 80 atoms that repeats every 11.3 Å.", "In the compound the chemical potential of O is at most its element's, and wherever it is lower, the vacancy costs less by as much.", "Only the neutral defect was calculated, though in a crystal with a gap a charged one may cost less.", "An element's sites are numbered in the order in which the structure lists them.", "The values leave out spin–orbit coupling.", "The remaining notes are on the crystal's structure and ground state.", "A real form can lie above another if it is made at high pressure or temperature. DFT can also misrank two forms, as r²SCAN puts rutile above anatase, and hcp Co above bcc.", "With spin–orbit coupling a gap in r²SCAN is usually too narrow, so it needn't be nearer the real one than the gap without."], "values": {"formation_energy_with_its_atom_put_in_its_element_eV": 3.15, "the_same_with_no_atom_moved_eV": 3.5, "element_as": "O₂ molecules", "change_of_net_moment_muB": 0.0}, "structure": {"cell": {"a": 7.851, "c": 5.637}, "sites": [["Bi", "8e", 0.0271, 0.2586, 0.243], ["O", "4d", 0, 0.5, 0.4018], ["O", "8e", 0.1794, 0.2111, 0.5467]], "relaxed_in": "r²SCAN", "starting_structure": "a measured one from the Crystallography Open Database"}, "ground_state": {"method": "r²SCAN", "program": "dft", "energy_above_hull_meV_per_atom": 8, "magnetic_order": "none"}, "notes_on_the_results": {"notes": ["Of the sites that DFT relaxed, the cheapest is O1.", "Relaxing moves the nearest atoms: 2 Bi by 0.21 Å inwards on average. The only distance that shortens by 0.4 Å or more, to under 3.6 Å, is Bi–Bi, from 3.81 to 3.39 Å.", "The crystal's gap in r²SCAN is 2.10 eV, and the vacancy leaves 2.0 electrons in it, about 0.9 eV above the valence band.", "A learned potential (PET-OMat) gave DFT its first guesses, and found no other low minimum by pushing the atoms around this vacancy. Also relaxed: O2, 0.33 eV higher (its largest move is Bi's 0.39 Å and its highest filled level lies about 1.6 eV above the valence band).", "The remaining notes are on the crystal's structure and ground state.", "The crystal lies 8 meV per atom above another structure of this formula, a measured one (COD 1526458) in space group P2_1/c.", "Without spin–orbit coupling, a wide gap in r²SCAN of an oxide of Bi is typically within about 10% of the measured edge of absorption."]}, "run_times": {"this_property": ["The learned potential PET-OMat, relaxations of a supercell with a vacancy (79 atoms, 2 defect positions): 76 s on 16 vCPUs (Intel Xeon).", "r²SCAN relaxation in a fixed cell, 5 runs (4 k-points): from 30 s (80 atoms, 4 steps) to 82 s (79 atoms, 15 steps) on 16 vCPUs (AMD EPYC), summing to 4.3 min.", "r²SCAN single point, 11 runs (79 atoms): from 20 s (4 k-points) to 86 s (3×3×3 k-mesh) on 16 vCPUs (AMD EPYC), summing to 7.3 min.", "r²SCAN single point (20 atoms, 108 k-points): 27 s on 4 vCPUs (AMD EPYC).", "Together these used 3.5 vCPU-hours.", "Its runs, timed or not, include those on the perfect crystal, but not any shared ones behind its element's energy."]}}